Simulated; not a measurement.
{"formula": "CsBi4Te6", "space_group": "C2/m", "property": "the gap and the moments in a hybrid functional", "method": {"name": "a hybrid functional, starting from the crystal as relaxed in r²SCAN+rVV10", "program": "dft", "settings": {"hybrid": "PBE0"}, "run_in": "PBE0", "as_run": ["The DFT code calculated the crystal as relaxed in r²SCAN+rVV10, with no atom moved, in PBE0, which has 25% exact exchange at every range, with the rest of exchange and correlation from PBE."], "in_general": "Bands and any moments are made self-consistent in the hybrid from the ground state's magnetic order, with atoms held and without spin–orbit coupling. The less a crystal screens, the more exact exchange it needs. In our tests against 125 nonmagnetic solids' measured gaps, HSE06 was mostly nearer where PBE0 gave under 5 eV, which averaged 0.5 too wide. PBE0 was nearer above. Beyond 6.5 eV both fell short. The DFT code gives the levels and the moments, and our own scripts find the band edges among them.", "caveats": ["Spin–orbit coupling, which is left out, may narrow or close this gap. In our tests on 266 insulators with bismuth, pooled over methods from PBE and r²SCAN to hybrids and G₀W₀, it took 0.45 eV off the gap in the median, and up to 1.7."]}, "notes": ["The DFT code calculated the crystal as relaxed in r²SCAN+rVV10, with no atom moved, in PBE0, which has 25% exact exchange at every range, with the rest of exchange and correlation from PBE."], "structure": {"cell": {"a": 52.026, "b": 4.397, "c": 14.53, "beta": 101.23}, "sites": [["Cs", "4i", 0.0542, 0, 0.0111], ["Cs", "4i", 0.3129, 0, 0.9845], ["Bi", "4i", 0.0149, 0, 0.2931], ["Bi", "4i", 0.0404, 0, 0.6387], ["Bi", "4i", 0.1359, 0, 0.2515], ["Bi", "4i", 0.1634, 0, 0.5912], ["Bi", "4i", 0.2646, 0, 0.2431], ["Bi", "4i", 0.2873, 0, 0.5894], ["Bi", "4i", 0.3848, 0, 0.223], ["Bi", "4i", 0.4105, 0, 0.5605], ["Te", "4i", 0.0808, 0, 0.2882], ["Te", "4i", 0.1055, 0, 0.6006], ["Te", "4i", 0.1244, 0, 0.9186], ["Te", "4i", 0.2027, 0, 0.2576], ["Te", "4i", 0.2251, 0, 0.575], ["Te", "4i", 0.2393, 0, 0.8976], ["Te", "4i", 0.3242, 0, 0.2592], ["Te", "4i", 0.346, 0, 0.5721], ["Te", "4i", 0.3775, 0, 0.8881], ["Te", "4i", 0.4418, 0, 0.2182], ["Te", "4i", 0.4665, 0, 0.5345], ["Te", "4i", 0.4922, 0, 0.8523]], "relaxed_in": "r²SCAN+rVV10", "starting_structure": "a measured one from the Crystallography Open Database"}, "values": {"band_gap_by_PBE0_in_eV": 1.24}, "notes_on_the_results": {"notes": ["Band gap (PBE0): 1.24 eV, indirect, from Γ to a point near k = (0.45, 0, −0.16). At their nearest, the two edges' k-points lie 0.08 Å⁻¹ apart. The least direct gap is 1.27 eV, at a point near k = (0.52, 0, −0.04). Spin–orbit coupling, which is left out, may narrow or close this gap. In our tests on 266 insulators with bismuth, pooled over methods from PBE and r²SCAN to hybrids and G₀W₀, it took 0.45 eV off the gap in the median, and up to 1.7. r²SCAN+rVV10's own gap is 0.54 eV, and its least direct gap is 0.56 eV. Here k is in the reciprocal axes of the conventional cell."]}, "run_times": {"this_calculation": ["PBE0 single point (44 atoms, 10 k-points): 1.7 min on 32 vCPUs (AMD EPYC).", "PBE0 single point with band energies (44 atoms, 10 k-points, bands at 3 k-points): 3.2 min on 32 vCPUs (AMD EPYC).", "Together these used 2.6 vCPU-hours."]}}